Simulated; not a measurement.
{"formula": "SrTa2V2O11", "space_group": "Cm", "property": "orbital make-up of the electronic states", "method": {"name": "r²SCAN, with Löwdin's projections of the states", "program": "our DFT code", "known_error": "In our tests on 61 crystals, our DFT code and VASP agreed within 0.05 eV on a centre and 1 point on a share nine times in ten, but another choice of orbitals often changes a share by 10 to 60% of itself, and typically moves a centre by 0.1 eV, or by 0.3 for an early metal's d and 0.7 for a metal's p."}, "notes": ["Our DFT code projects the states on free atoms' orbitals, made orthogonal by Löwdin's method, and our own script averages over energy, so counts and shares are approximate.", "A shell's centre is the mean energy of the middle 80% of its filled states, over all its element's atoms, and its marks are the means around their 10% and 90% points. Its count includes its share of the bonds, so a formally empty shell has one too.", "What a shell has below the lowest energy that is counted, as in the 2s bands of N, O and F, is left out, so its count can be short.", "Energies are from the valence-band top, and states are counted down to −12 eV. A shell may have gaps between its marks, so its centre is a mean and needn't be a level. Weight in a distant band can pull a mark far out, and the centre too.", "The shares of the highest filled and the lowest empty state are means over any states that are degenerate with them. Those within 0.3 eV can differ, since a flatter band nearby can outweigh that state.", "The rest of the states lies in shells that aren't named, such as most elements' outer s, or in no orbital, as between the atoms. Most metals' empty p shells aren't projected on, so their neighbours' counts and shares take in part of that weight.", "The empty d shell of Sr is projected on for the shares, and not for the counts.", "The d shell of Sr is wide enough to take in part of the neighbours' states, so its weight in the filled states can be too high.", "These states are calculated without spin–orbit coupling, which would split Ta 5d.", "The remaining notes are on the crystal's structure and ground state.", "In our tests on thirteen oxides of pentavalent V, the gap in r²SCAN was from 13% narrower than the measured one to 30% wider, and more often wider."], "structure": {"cell": {"a": 9.527, "b": 5.549, "c": 9.515, "beta": 109.22}, "sites": [["Sr", "2a", 0, 0, 0], ["Ta", "2a", 0.0858, 0, 0.3892], ["Ta", "2a", 0.8266, 0, 0.6119], ["V", "2a", 0.3655, 0, 0.1852], ["V", "2a", 0.5732, 0, 0.8155], ["O", "2a", 0.2313, 0, 0.2701], ["O", "2a", 0.2725, 0, 1.0066], ["O", "2a", 0.5996, 0, -0.0059], ["O", "2a", 0.746, 0, 0.7882], ["O", "2a", 0.9288, 0, 0.4705], ["O", "4b", 0.1932, 0.2504, 0.5154], ["O", "4b", 0.4742, 0.2597, 0.2267], ["O", "4b", 0.4739, 0.2594, 0.7453]], "relaxed_in": "r²SCAN", "starting_structure": "a calculated one from the Open Quantum Materials Database"}, "values": {"filled_shells": {"Ta 5d": {"electrons_per_atom": 2.3, "centre_eV": -3.73, "lower_mark_eV": -5.1, "upper_mark_eV": -1.9}, "V 3d": {"electrons_per_atom": 2.9, "centre_eV": -3.07, "lower_mark_eV": -4.4, "upper_mark_eV": -1.8}, "O 2p": {"electrons_per_atom": 4.9, "centre_eV": -2.17, "lower_mark_eV": -4.4, "upper_mark_eV": -0.5}}, "shares_within_0.3_eV_of_the_valence_band_top_percent": {"O 2p": 98, "the rest": 1}, "shares_within_0.3_eV_of_the_conduction_band_bottom_percent": {"V 3d": 44, "Ta 5d": 41, "O 2p": 12, "the rest": 2}, "shares_of_the_highest_filled_state_percent": {"O 2p": 99, "the rest": 1}, "shares_of_the_lowest_empty_state_percent": {"V 3d": 45, "Ta 5d": 45, "O 2p": 8, "Sr 4d": 1, "the rest": 2}}, "ground_state": {"method": "r²SCAN", "program": "our DFT code", "energy_above_hull_meV_per_atom": 0, "magnetic_order": "none"}, "run_times": {"this_property": ["Our DFT code, r²SCAN single point with density of states, 2 runs (16 atoms, 108 k-points, 1,008-point k-mesh for the density of states): 70 s to 1.7 min each on 16 vCPUs (Intel Xeon).", "Of these, the runs added for the analysis of the shells used 27 vCPU-minutes.", "Of these, the runs added for the analysis of the band edges used 19 vCPU-minutes."]}}